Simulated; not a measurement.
{"material": "amorphous C₃₅Si₃₄N₃₁ at 2.934 g/cm³", "family": "covalent amorphous films", "design": {"base": "C", "second": "Si", "second_percent": 34, "third": "N", "third_percent": 31, "fourth": null, "fourth_percent": 0, "packing": 98}, "nominal_atomic_percent": {"C": 35.0, "N": 31.0, "Si": 34.0}, "method": "One cell of this glass, which learned potentials quenched from the melt and DFT then relaxed. One cell's values scatter about the glass's. Springs hindered gas molecules from forming while it was hot, and where there is Si they also hinder any O from bonding to C or H. The density is an input. So fast a quench leaves far more dangling bonds than a real film has, and the composition may really crystallise or unmix. VASP then calculated the cells in r²SCAN+rVV10 at one k-point, without spin. A cell counts as relaxed if no force is over 0.15 eV/Å. A learned potential proposes how the ions follow a strain or a field, and directions in which it slides are pinned. That can leave one cell's modulus a fifth too high. The moduli are Voigt's averages, an upper bound. Neighbours are counted within 0.4 Å of the sum of their covalent radii but not across four-membered rings, and their means are over the atoms other than hydrogen. The mean bond length averages each kind of bond's median, and leaves out bonds to hydrogen. The formation energy is from the elements' crystals and molecules, whose runs had their own cutoff and k-meshes, with no correction. The electrons' responses are plain r²SCAN's. The spectrum is of independent electrons on a finer mesh, with the empty bands raised by HSE06's shift. The index is at 633 nm, from ε∞ in a finite field, with that spectrum's dispersion. A defect's absorption can pull a cell's index below √ε∞.", "check_against_measurements": {"summary": "Against measurements on deposited films, at their measured densities, this method's mean error, and its root-mean-square error in a change, were: Young's modulus 15% high and 31% (9 cases, and 4 with no value); index 31% high and 76% (10 cases, and 7 with no value); dielectric constant κ 4% low and 23% (13 cases, and 1 with no value). Over amorphous materials of all sorts, they were 1% high and 2% for 50 bond lengths, and 1% high and 13% for 53 coordination numbers. The index did no better than predicting no change. No formation energy or thermal conductivity was compared.", "properties": {"Young's modulus": {"bar": "missed, with an error in a change of 31%, against a bar of 22% and 143% for predicting no change", "least_change_taken_as_resolved": "37%"}, "dielectric constant κ": {"bar": "missed, with an error in a change of 23%, against a bar of 15% and 40% for predicting no change", "least_change_taken_as_resolved": "27%"}, "mean bond length": {"bar": "missed, with an error in a change of 2.7% among films, against a bar of 2% and 22% for predicting no change", "least_change_taken_as_resolved": "4%"}, "mean coordination number": {"bar": "missed, with an error in a change of 13% (15% among films), against a bar of 10% and 69% for predicting no change", "least_change_taken_as_resolved": "17%"}}, "failed": {"refractive index": "an error in a change of 76%, against a bar of 3.5% and 18% for predicting no change"}}, "atoms_in_the_cell": {"C": 36, "N": 32, "Si": 35}, "density_g_per_cm3": 2.934, "youngs_modulus_gpa": 268.153, "mean_coordination": 3.495, "mean_bond_length_angstrom": 1.73, "formation_energy_ev_per_atom": -0.306, "pressure_gpa": -0.112, "bulk_modulus_gpa": 186.534, "shear_modulus_gpa": 106.375, "hse06_gap_between_levels_at_gamma_ev": 0.5, "failures": ["It gave no response to a field. Its ε∞ was very uneven or far too large, as a level in the gap can make it, and is left out."], "structure_from_the_learned_potential": {"cubic_cell_side_angstrom": 10.179, "positions_angstrom": {"C": [[8.87, 5.013, 8.047], [7.749, 5.592, 0.883], [5.636, 8.973, 4.952], [6.13, 0.907, 9.682], [7.479, 0.276, 5.681], [1.69, 7.951, 7.097], [4.089, 7.396, 5.895], [3.507, 0.283, 3.234], [7.1, 2.187, 9.311], [7.999, 4.47, 0.156], [3.489, 9.358, 4.034], [5.159, 8.488, 6.148], [1.358, 9.872, 5.465], [2.511, 9.07, 5.02], [3.827, 6.165, 6.749], [4.189, 2.291, 4.899], [4.556, 6.956, 4.426], [1.739, 0.658, 6.29], [1.575, 1.291, 2.032], [0.214, 7.915, 9.798], [6.897, 0.985, 6.851], [6.741, 3.484, 8.407], [4.507, 4.895, 6.932], [3.375, 2.574, 3.637], [3.426, 4.904, 5.941], [4.715, 8.409, 3.837], [2.635, 1.52, 3.126], [2.719, 8.146, 5.99], [0.201, 6.423, 9.672], [1.151, 5.243, 7.818], [5.461, 2.792, 4.929], [7.948, 4.398, 8.848], [3.807, 3.86, 2.918], [6.939, 9.618, 4.748], [4.247, 0.121, 1.925], [0.006, 5.561, 8.487]], "N": [[3.061, 7.328, 9.246], [7.442, 8.226, 9.759], [6.302, 2.584, 1.832], [1.463, 3.972, 0.868], [2.634, 9.928, 9.768], [4.044, 1.082, 7.817], [6.561, 5.007, 3.445], [2.65, 6.126, 1.431], [9.39, 9.468, 2.483], [4.284, 4.917, 10.05], [9.672, 6.372, 5.513], [9.308, 4.654, 3.341], [1.917, 6.148, 4.015], [3.73, 2.356, 0.272], [5.714, 8.721, 7.431], [9.491, 1.653, 4.14], [5.212, 7.379, 0.997], [8.728, 0.053, 9.373], [6.856, 9.465, 1.854], [0.025, 9.387, 5.441], [1.219, 1.838, 9.256], [2.238, 2.814, 7.157], [9.32, 2.074, 1.313], [6.958, 6.3, 6.106], [8.629, 7.971, 7.422], [1.797, 8.639, 1.954], [8.095, 3.715, 5.648], [9.496, 1.564, 7.093], [0.684, 3.97, 5.118], [7.609, 7.217, 3.405], [0.213, 6.707, 2.148], [6.16, 6.275, 8.715]], "Si": [[1.745, 4.207, 6.423], [2.965, 1.385, 9.232], [3.483, 5.392, 4.136], [3.28, 3.934, 0.996], [6.866, 7.371, 7.51], [8.223, 1.207, 8.201], [6.729, 2.865, 6.393], [5.569, 0.273, 7.937], [7.829, 8.92, 3.168], [2.526, 10.019, 1.297], [6.384, 6.421, 4.467], [5.274, 8.769, 2.049], [7.299, 9.808, 0.204], [0.139, 8.328, 1.518], [8.416, 5.339, 6.274], [10.03, 7.849, 6.35], [2.473, 6.469, 7.901], [6.625, 6.846, 0.082], [5.312, 4.739, 8.587], [5.102, 1.531, 0.972], [3.866, 6.541, 0.314], [1.924, 8.573, 8.974], [0.786, 2.394, 0.682], [0.978, 5.612, 0.899], [1.878, 7.079, 2.605], [0.931, 1.739, 7.56], [9.251, 0.667, 5.57], [7.773, 2.756, 0.806], [5.707, 3.561, 3.207], [8.93, 8.575, 8.974], [3.252, 1.638, 6.379], [8.009, 5.638, 2.707], [9.923, 0.996, 2.583], [0.353, 5.484, 4.306], [9.356, 3.343, 4.523]]}}, "structure_relaxed_by_dft": {"cubic_cell_side_angstrom": 10.179, "positions_angstrom": {"C": [[8.836, 5.057, 8.05], [7.731, 5.6, 0.886], [5.635, 8.971, 4.971], [6.136, 0.923, 9.701], [7.479, 0.279, 5.7], [1.662, 7.914, 7.096], [4.06, 7.403, 5.911], [3.502, 0.27, 3.247], [7.102, 2.207, 9.326], [8.032, 4.481, 0.165], [3.481, 9.346, 4.037], [5.155, 8.484, 6.167], [1.343, 9.853, 5.452], [2.486, 9.045, 5.015], [3.804, 6.167, 6.754], [4.219, 2.258, 4.879], [4.537, 6.96, 4.438], [1.729, 0.639, 6.278], [1.566, 1.286, 2.04], [0.221, 7.951, 9.763], [6.906, 0.992, 6.872], [6.743, 3.499, 8.422], [4.471, 4.918, 6.938], [3.387, 2.56, 3.629], [3.39, 4.915, 5.939], [4.704, 8.415, 3.86], [2.639, 1.51, 3.13], [2.697, 8.122, 5.981], [0.333, 6.464, 9.584], [1.122, 5.119, 7.834], [5.482, 2.778, 4.939], [7.942, 4.41, 8.856], [3.804, 3.862, 2.926], [6.933, 9.629, 4.767], [4.238, 0.13, 1.929], [10.173, 5.567, 8.462]], "N": [[3.091, 7.362, 9.229], [7.472, 8.242, 9.817], [6.306, 2.589, 1.843], [1.475, 3.97, 0.851], [2.644, 9.947, 9.762], [4.049, 1.071, 7.822], [6.548, 5.015, 3.446], [2.681, 6.107, 1.425], [9.393, 9.455, 2.468], [4.286, 4.937, 10.034], [9.658, 6.364, 5.508], [9.299, 4.653, 3.349], [1.891, 6.14, 3.992], [3.734, 2.372, 0.289], [5.738, 8.728, 7.43], [9.471, 1.641, 4.133], [5.218, 7.404, 0.997], [8.73, 0.074, 9.374], [6.849, 9.489, 1.881], [0.0, 9.368, 5.454], [1.235, 1.854, 9.249], [2.272, 2.781, 7.135], [9.331, 2.064, 1.316], [6.94, 6.278, 6.104], [8.615, 7.963, 7.431], [1.8, 8.623, 1.951], [8.106, 3.702, 5.653], [9.501, 1.584, 7.1], [0.7, 3.948, 5.096], [7.597, 7.221, 3.415], [0.203, 6.684, 2.063], [6.154, 6.309, 8.714]], "Si": [[1.731, 4.172, 6.43], [2.985, 1.408, 9.233], [3.462, 5.387, 4.128], [3.294, 3.954, 1.007], [6.869, 7.367, 7.489], [8.232, 1.239, 8.215], [6.738, 2.853, 6.392], [5.578, 0.277, 7.956], [7.833, 8.926, 3.182], [2.523, 10.011, 1.292], [6.365, 6.422, 4.466], [5.271, 8.784, 2.068], [7.307, 9.836, 0.229], [0.139, 8.327, 1.479], [8.406, 5.326, 6.266], [10.015, 7.835, 6.351], [2.415, 6.432, 7.95], [6.625, 6.869, 0.085], [5.328, 4.763, 8.597], [5.107, 1.538, 0.982], [3.881, 6.568, 0.303], [1.935, 8.602, 8.946], [0.802, 2.386, 0.687], [1.032, 5.613, 0.837], [1.854, 7.056, 2.583], [0.945, 1.727, 7.559], [9.254, 0.667, 5.579], [7.792, 2.758, 0.826], [5.707, 3.559, 3.226], [8.922, 8.599, 8.976], [3.27, 1.594, 6.359], [8.0, 5.637, 2.716], [9.935, 0.983, 2.587], [0.349, 5.464, 4.316], [9.363, 3.329, 4.518]]}}, "run_times": ["melt and quenches on learned NEPs in LAMMPS, and an anneal on PET-MAD-S 1.6, 6 runs (97 to 103 atoms): 3,678 to 5,782 s each on 4 vCPUs (AMD EPYC).", "r²SCAN+rVV10 relaxation in VASP, 5 runs (97 to 103 atoms): 278 to 6,957 s each on 16 vCPUs (AMD EPYC, Intel Xeon).", "r²SCAN response to a field in VASP, 3 runs (97 to 103 atoms): 747 to 3,197 s each on 16 vCPUs (AMD EPYC, Intel Xeon).", "r²SCAN+rVV10 force constants in VASP, 3 runs (97 to 103 atoms): 873 to 1,123 s each on 16 vCPUs (AMD EPYC).", "r²SCAN+rVV10 elastic constants in VASP, 5 runs (97 to 103 atoms): 711 to 1,018 s each on 16 vCPUs (AMD EPYC, Intel Xeon).", "HSE06 levels in VASP, 3 runs (97 to 103 atoms): 72 to 930 s each on 16 vCPUs (AMD EPYC, Intel Xeon).", "r²SCAN optical spectrum in VASP, 3 runs (97 to 103 atoms): 380 to 547 s each on 16 vCPUs (AMD EPYC, Intel Xeon)."]}